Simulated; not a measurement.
{"formula": "Ba2Ac2S5", "space_group": "Cmce", "property": "spin–orbit splittings at the band edges", "method": {"name": "r²SCAN with spin–orbit coupling", "program": "dft", "known_error": "In our tests on 11 semiconductors with no atom heavier than tellurium, r²SCAN's split-off energies were typically 5% under the measured ones (in Carrier and Wei, arXiv:cond-mat/0403409), while its gaps are usually too narrow, and its spin splittings have had only one test against measurement (Sakano et al., arXiv:1205.3005)."}, "notes": ["The bands, and so the gap, were made self-consistent with spin–orbit coupling, with no atom moved.", "The crystal has an inversion, which with time reversal keeps every level twofold, so no band's spins are split.", "Coordinates of k are in the reciprocal axes of the conventional cell.", "The remaining notes are on the crystal's structure and ground state.", "The gap in r²SCAN+rVV10 is typically 20 to 30% too narrow, by our tests."], "structure": {"cell": {"a": 15.29, "b": 8.193, "c": 8.217}, "sites": [["Ba", "8d", 0.2013, 0, 0], ["Ac", "8f", 0, 0.1595, 0.34], ["S", "4a", 0, 0, 0], ["S", "16g", 0.1287, 0.1534, 0.6509]], "relaxed_in": "r²SCAN+rVV10", "starting_structure": "a calculated one from the Alexandria database"}, "values": {"r²SCAN_gap_without_the_coupling_eV": 2.56, "r²SCAN_gap_with_the_coupling_eV": 2.48, "valence_top_at": "Γ", "conduction_bottom_at": "zone-boundary point k = (1, 0, 0)", "valence_split_off_energy_eV": 0.24, "valence_spin_splitting_meV": 0, "valence_spin_splitting_coefficient_α_eV_Å": 0, "conduction_spin_splitting_meV": 0, "conduction_spin_splitting_coefficient_α_eV_Å": 0}, "ground_state": {"method": "r²SCAN+rVV10", "program": "dft", "energy_above_hull_meV_per_atom": 10, "magnetic_order": "none"}, "notes_on_the_results": {"notes": ["Without the coupling, the valence edge at Γ has three levels within 137 meV. With it, the second pair of levels there lies 115 meV lower than the first, and the third 315 meV lower. That fits one threefold level which the crystal field has split, with a split-off energy of 238 meV, though the levels' orbitals weren't examined.", "Without the coupling, the conduction edge isn't a threefold level that lies clear of the other bands, so it gets no split-off energy."]}, "run_times": {"this_property": ["r²SCAN single point, 2 runs (18 atoms): 20 s (3×3×3 k-mesh) and 62 s (90 k-points) on 4 vCPUs (Intel Xeon).", "r²SCAN single point with band energies, 2 runs (18 atoms, 3×3×3 k-mesh): 9 s (bands at 22 k-points) and 15 s (bands at 62 k-points) on 16 vCPUs (AMD EPYC).", "r²SCAN+SOC single point with band energies (18 atoms, 3×3×3 k-mesh, with a search for the band edges over many further k-points): 9.5 min on 16 vCPUs (AMD EPYC).", "Together these used 2.7 vCPU-hours."]}}